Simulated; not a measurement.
{"formula": "C14H6Ag2N2NiO10", "space_group": "P-1", "property": "magnetic ground state among collinear orders", "method": {"name": "r²SCAN+rVV10", "program": "dft", "known_error": "On insulators without a U in our tests, it told rightly whether a magnet has a net moment or is an antiferromagnet in 124 of 135, missed measured ordered moments by 0.4 μB on average, and gave an order to 9 of 22 that really have none. Its competing phases and elements may have used one too. Put on one zero, their energies agreed within 0.13 meV per atom in nine of ten, but about one magnetic run in fifty ended in another state."}, "notes": ["The moments are spins alone, and a site's is that within a sphere whose radius is about 0.4 of its atom's shortest bond.", "Without a U, the gap in r²SCAN+rVV10 of a compound with moments on an open d shell can be several times too narrow."], "caution": "Some of these results are doubtful; see the notes after them.", "values": {"magnetic_order": "antiferromagnetic", "kind_of_order_is_decided_in_this_method": true, "net_moment_μB_per_formula_unit": 0.0, "site_moments_μB": {"Ni": [1.63, -1.63]}, "list_of_orders": [{"order": "the ground state's order (spins opposed in all of the Ni–Ni pairs at 4.84 Å, all at 8.61 Å and none at 9.15 Å)", "energy_meV_per_magnetic_atom": -2.7}, {"order": "spins opposed in all of the Ni–Ni pairs at 4.84 Å, all at 8.61 Å and all at 9.15 Å", "energy_meV_per_magnetic_atom": -2.7}, {"order": "spins opposed in all of the Ni–Ni pairs at 4.84 Å, none at 8.61 Å and all at 9.15 Å", "energy_meV_per_magnetic_atom": -2.7}, {"order": "spins opposed in all of the Ni–Ni pairs at 4.84 Å, none at 8.61 Å and none at 9.15 Å", "energy_meV_per_magnetic_atom": -2.7}, {"order": "parallel spins", "energy_meV_per_magnetic_atom": 0}]}, "structure": {"cell": {"a": 4.836, "b": 8.613, "c": 9.15, "alpha": 93.63, "beta": 95.32, "gamma": 105.09}, "sites": [["Ag", "2i", 0.4047, 0.0318, 0.6398], ["Ni", "1a", 0, 0, 0], ["C", "2i", 0.006, 0.4303, 0.7518], ["C", "2i", 0.1362, 0.3378, 0.3215], ["C", "2i", 0.1534, 0.5, 0.3455], ["C", "2i", 0.1863, 0.5268, 0.8682], ["C", "2i", 0.2025, 0.6894, 0.8893], ["C", "2i", 0.2891, 0.2405, 0.4146], ["C", "2i", 0.4047, 0.8029, 0.0091], ["O", "2i", 0.0573, 0.9087, 0.8056], ["O", "2i", 0.1886, 0.2002, 0.5322], ["O", "2i", 0.3046, 0.8945, 0.09], ["O", "2i", 0.34, 0.2064, 0.9794], ["O", "2i", 0.4972, 0.7898, 0.6357], ["N", "2i", 0.0352, 0.7514, 0.7956], ["H", "2i", 0.0039, 0.6965, 0.2648], ["H", "2i", 0.2853, 0.5702, 0.4413], ["H", "2i", 0.3134, 0.4742, 0.9437]], "relaxed_in": "r²SCAN+rVV10", "starting_structure": "a measured one from the Crystallography Open Database"}, "ground_state": {"method": "r²SCAN+rVV10", "program": "dft", "energy_above_hull_meV_per_atom": 335}, "notes_on_the_results": {"notes": ["By their coarse meshes of k-points, the list's energies can be several meV off.", "The crystal's relaxation moved far from the starting structure.", "Its volume ends 6% smaller than in the measured structure from which it began. The calculation leaves out thermal and zero-point expansion.", "Spins are opposed in all of the Ni–Ni pairs at 4.84 Å. The spins form alternating (1 −1 0) layers, 4.6 Å apart.", "This is the lowest state found from nine collinear starts. The list's distances and energies, per Ni, are from rougher runs with fewer k-points, on the structure relaxed from parallel spins. With the full k-points, and relaxed only where that promised a gain, this state lies 2.7 meV per Ni below parallel spins. Relaxing this order promised next to no gain, so its structure is the one to which the parallel start relaxed. The list leaves out further states, from 0.0 up.", "Removing the spin costs 1.6 eV with no atom moved, so that wasn't relaxed."]}}